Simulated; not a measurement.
{"formula": "LiOH·H2O", "space_group": "C2/m", "property": "band gap under pressure", "method": {"name": "r²SCAN+rVV10, from cells of slightly less and more volume with the shape and atoms relaxed, at 0 K", "program": "dft", "known_error": "In our tests of r²SCAN on nine mostly stiff crystals without moments, the gap's dE/d ln V was on average 1.0 eV from the measured one and its dE/dP 7 meV per GPa, though a soft crystal's error per GPa can be many times that."}, "notes": ["Its molecules, chains or layers are only weakly bound to one another, so the modulus, and any slope per GPa, is rough.", "The remaining notes are on the crystal's structure and ground state.", "The gap in r²SCAN+rVV10 is typically 20 to 30% too narrow, by our tests."], "caution": "The crystal's structure or ground state is in some doubt; see the notes after the results.", "values": {"gap_slope_with_pressure_meV_per_GPa": 120, "gap_slope_with_log_volume_eV": -4.38, "least_direct_gap_slope_with_log_volume_eV": -4.65, "hydrostatic_bulk_modulus_GPa": 36.4}, "structure": {"cell": {"a": 7.25, "b": 8.207, "c": 3.127, "beta": 109.19}, "sites": [["Li", "4g", 0, 0.1524, 0], ["O", "4h", 0, 0.2935, 0.5], ["O", "4i", 0.2158, 0, 0.0976], ["H", "4i", 0.2395, 0, 0.8108], ["H", "8j", 0.1127, 0.3687, 0.6457]], "relaxed_in": "r²SCAN+rVV10", "starting_structure": "a calculated one from the Materials Project"}, "ground_state": {"method": "r²SCAN+rVV10", "program": "dft", "energy_above_hull_meV_per_atom": 0, "band_gap_eV": 5.47, "magnetic_order": "none"}, "notes_on_the_results": {"notes": ["With 2% less and more volume (steps of 0.02 in ln V), and the shape and atoms relaxed, the pressure changes by +0.76 and −0.70 GPa, which is a bulk modulus of 36.4 GPa. Each 1% of volume changes a by 0.54%, b by 0.14% and c by 0.47%, and the angles too.", "The r²SCAN+rVV10 gap changes by +90 meV when squeezed and by −86 meV when stretched, so dE/d ln V is −4.38 eV and dE/dP is 120.4 meV per GPa.", "The least direct gap changes by +95 meV when squeezed and by −91 meV when stretched, so its dE/d ln V is −4.65 eV and its dE/dP is 127.8 meV per GPa.", "The remaining notes are on the crystal's structure and ground state.", "Learned potentials relaxed some other structures of this formula and put them higher, and DFT didn't calculate them, so one may still be lower."]}, "run_times": {"this_property": ["r²SCAN+rVV10 relaxation in a fixed cell, 9 runs (12 atoms, 432 k-points): from 6 s (1 step) to 12 s (5 steps) on 16 vCPUs (AMD EPYC), summing to 82 s.", "r²SCAN+rVV10 single point with band energies, 3 runs (12 atoms): from 7 s (112 k-points, bands at 96 k-points) to 9 s (112 k-points, bands at 104 k-points) on 4 vCPUs (AMD EPYC), summing to 23 s.", "Together these used 23 vCPU-minutes."]}}